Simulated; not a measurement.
{"formula": "MgBe2Te3", "space_group": "Cc", "property": "point defect", "of": {"defect": "Be on Mg's site"}, "method": {"name": "HSE06 supercell at one k-point, with the atoms held where r²SCAN+rVV10 left them after a search in PBEsol, and corrected for its size", "program": "VASP 6.6.1, with our DFT code for the band gap and the permittivities, and pydefect 0.10.1 for the correction"}, "notes": ["Charges from +2 to −2 were calculated, in a supercell of 48 atoms whose images lie 11.0 Å apart. There, at one mean-value k-point, away from Γ, VASP relaxed 17 defect structures with PBEsol, and then, with r²SCAN+rVV10, the best at each charge that the defect held. A relaxation stops, often at its first step in the second functional, once it is predicted to gain under 4 meV more in the first or 8 meV in the second, and that gain is counted. One that runs out of steps may have up to 50 meV left. The size correction (after Kumagai and Oba) uses a static permittivity of 8.2 to 8.3 by axis.", "An electron that might trap itself beside it wasn't sought. Only the nearest neighbours are listed, so longer bonds may be left out.", "The remaining notes are on the crystal's structure and ground state.", "The gap in r²SCAN+rVV10 is typically 20 to 30% too narrow, by our tests.", "With spin–orbit coupling a gap in r²SCAN+rVV10 is usually too narrow, so it needn't be nearer the real one than the gap without."], "caution": "Some of these results are doubtful; see the notes after them.", "values": {"host_band_gap_eV": 2.76, "stable_charges": [0], "transition_levels": []}, "structure": {"cell": {"a": 7.219, "b": 12.614, "c": 7.152, "beta": 108.58}, "sites": [["Mg", "4a", 0, 0.0862, 0], ["Be", "4a", 0.0011, 0.4165, 0.9937], ["Be", "4a", 0.497, 0.2427, 0.9929], ["Te", "4a", 0.3554, 0.3986, 0.0976], ["Te", "4a", 0.3602, 0.233, 0.6262], ["Te", "4a", 0.4034, 0.08, 0.1295]], "relaxed_in": "r²SCAN+rVV10", "starting_structure": "a calculated one from the Alexandria database"}, "ground_state": {"method": "r²SCAN+rVV10", "program": "our DFT code", "energy_above_hull_meV_per_atom": 45, "magnetic_order": "none"}, "notes_on_the_results": {"notes": ["VASP then ran HSE06 on one of the defect's structures and on the perfect cell, with the atoms held. Those are the states that were stable in r²SCAN or might become so, and the hybrid hasn't tested any other charge. The valence-band top is the perfect cell's highest level, moved by r²SCAN's step from its k-point to the true top, and the gap of 2.8 eV is HSE06's by our DFT code. These values leave out spin–orbit coupling, which narrows the ground state's gap by 0.26 eV.", "The defect is neutral at every Fermi level, with no level found in the gap. No positive state was found to be stable in the gap. No negative state was found to be stable in the gap.", "Counting from the valence-band top, the study from r²SCAN+rVV10's energies, in the same gap, has no level in the gap.", "At a charge of 0, it has 4 Te at 2.45 to 2.52 Å, where Mg had 4 Te at 2.74 to 2.76 Å.", "HSE06 often makes so wide a gap too narrow, by a few tenths of an eV or, in the widest, by over 2 eV, so levels may lie further from one edge or both than is given, and one just inside the true gap may be missed."], "on_the_method": {"known_error": "This sort of defect wasn't checked systematically, but donors' levels deeper than 0.1 eV were 0.3 eV from measured ones on average, and anion vacancies' 0.5 eV."}}, "run_times": {"this_property": ["Our DFT code, r²SCAN single point, 2 runs (12 atoms): 15 s (36 k-points) and 30 s (135 k-points) on 4 vCPUs (AMD EPYC).", "Our DFT code, r²SCAN single point with band energies (12 atoms, 36 k-points, bands at 79 k-points): 15 s on 16 vCPUs (AMD EPYC).", "Our DFT code, r²SCAN single point with band energies, 2 runs (12 atoms, 36 k-points): 17 s (bands at 8 k-points) and 21 s (bands at 20 k-points) on 4 vCPUs (AMD EPYC).", "Our DFT code, HSE06 single point with band energies (12 atoms, 36 k-points, bands at 1 k-point): 4.2 min on 16 vCPUs (Intel Xeon).", "Our DFT code, r²SCAN single point with band energies (12 atoms, 4×4×4 k-mesh, bands at 4 k-points): 16 s on 4 vCPUs (Intel Xeon 6975P-C).", "Our DFT code, r²SCAN DFPT Γ-point phonons, permittivity and Born charges with their ground state (12 atoms, 60 k-points, further k-points of its own for the field's response): 6.7 min on 4 vCPUs (Intel Xeon Platinum 8488C).", "pydefect, finite-size charge corrections, 15 runs: 1 to 3 s each on 4 vCPUs (AMD EPYC), summing to 30 s.", "Its runs, timed or not, include those on the perfect crystal, and the semilocal search for the defect's structures."]}}